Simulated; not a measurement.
{"formula": "La6AsP4", "space_group": "Cmcm", "property": "magnetic moments under pressure", "method": {"name": "r²SCAN+rVV10, from cells of slightly less and more volume with the shape and atoms relaxed, at 0 K", "program": "dft", "known_error": "In our tests of r²SCAN on three strongly magnetic metals, the net moment's fall with pressure was within 12% of the measured one in two of them, but three times too small in YFe₂, and in 29 crystals whose d ln m/d ln V was 1 or more, another meta-GGA found no magnetic order in half, and typically differed by a factor of two in the rest."}, "notes": ["The remaining notes are on the crystal's structure and ground state.", "r²SCAN+rVV10 can give a metal moments that are too large, or that the real one lacks, and can choose the wrong order."], "caution": "The crystal's structure or ground state is in some doubt; see the notes after the results.", "values": {"log_moment_slope_with_log_volume": 1.14, "hydrostatic_bulk_modulus_GPa": 65.7}, "structure": {"cell": {"a": 4.251, "b": 13.979, "c": 21.411}, "sites": [["La", "4a", 0, 0, 0], ["La", "4c", 0, 0.1782, 0.25], ["La", "8f", 0, 0.2753, 0.5819], ["La", "8f", 0, 0.4538, 0.1636], ["As", "4c", 0, 0.8357, 0.25], ["P", "8f", 0, 0.0891, 0.1278], ["P", "8f", 0, 0.3622, 0.0433]], "relaxed_in": "r²SCAN+rVV10", "starting_structure": "a calculated one from the Alexandria database"}, "ground_state": {"method": "r²SCAN+rVV10", "program": "dft", "energy_above_hull_meV_per_atom": 2, "magnetic_order": "ferromagnetic", "kind_of_order_is_decided_in_this_method": false}, "notes_on_the_results": {"notes": ["With 2% less and more volume (steps of 0.02 in ln V), and the shape and atoms relaxed, in the same magnetic order, the pressure changes by +1.36 and −1.27 GPa, which is a bulk modulus of 65.7 GPa. Each 1% of volume changes a by 0.29%, b by 0.30% and c by 0.41%.", "The integral of the spin density's size, which is 0.09 μB per atom, changes by −2.46% when squeezed and by +2.11% when stretched, so d ln m/d ln V is 1.14. The net moment changes by −0.035 and +0.030 μB per formula unit.", "The remaining notes are on the crystal's structure and ground state.", "The magnetic order is undecided, since a rougher run with opposed spins, which are slight within the atomic spheres, ended near or below parallel spins and wasn't followed up."]}, "run_times": {"this_property": ["r²SCAN+rVV10 relaxation in a fixed cell, 6 runs (22 atoms, 160 k-points, spin-polarised): from 99 s to 5.7 min (both of those: 4 steps) on 16 vCPUs, summing to 24 min."]}}